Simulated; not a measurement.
{"formula": "Na3Zn2O4", "space_group": "Pnnm", "property": "orbital make-up of the electronic states", "method": {"name": "r²SCAN, with Löwdin's projections of the states", "program": "our DFT code", "known_error": "In our tests on 61 crystals, our DFT code and VASP agreed within 0.05 eV on a centre and 1 point on a share nine times in ten, but another choice of orbitals often changes a share by 10 to 60% of itself, and typically moves a centre by 0.1 eV, or by 0.3 for an early metal's d and 0.7 for a metal's p."}, "notes": ["Our DFT code projects the states on free atoms' orbitals, made orthogonal by Löwdin's method, and our own script averages over energy, so counts and shares are approximate.", "A shell's centre is the mean energy of the middle 80% of its filled states, over all its element's atoms, and its marks are the means around their 10% and 90% points. Its count includes its share of the bonds, so a formally empty shell has one too.", "What a shell has below the lowest energy that is counted, as in the 2s bands of N, O and F, is left out, so its count can be short.", "In our tests against measurement (in arXiv:1505.05245 and arXiv:2007.11150), r²SCAN put the d states of Zn and Cd 1.6 to 3.2 eV too high.", "Energies are from the Fermi level, and states are counted down to −12 eV, or −17 for Zn 3d. A shell may have gaps between its marks, so its centre is a mean and needn't be a level. Weight in a distant band can pull a mark far out, and the centre too.", "Densities of states are of both spins, and are converged to about 5%, except beside narrow peaks and in dips. Those at the Fermi level are averaged over about 0.1 eV, so beside a steep edge they take in its tail.", "The rest of the states lies in shells that aren't named, such as most elements' outer s, or in no orbital, as between the atoms. Most metals' empty p shells aren't projected on, so their neighbours' counts and shares take in part of that weight."], "caution": "The crystal's structure or ground state is in some doubt; see the notes after the results.", "values": {"filled_shells": {"Zn 3d": {"electrons_per_atom": 9.9, "centre_eV": -4.78, "lower_mark_eV": -5.3, "upper_mark_eV": -2.3}, "O 2p": {"electrons_per_atom": 5.3, "centre_eV": -1.76, "lower_mark_eV": -4.7, "upper_mark_eV": -0.3}}, "states_at_the_fermi_level_per_eV_per_atom": 0.4, "mean_states_per_eV_per_atom_in_ranges_from_the_fermi_level": {"−1.5 to 0 eV": 0.94, "−0.3 to 0 eV": 0.77, "0 to 0.3 eV": 0.27, "0 to 1.5 eV": 0.074}, "shares_at_the_fermi_level_percent": {"O 2p": 85, "Zn 3d": 13, "the rest": 2}, "states_at_the_fermi_level_per_eV_per_atom_of_its_element": {"Zn 3d": 0.23, "O 2p": 0.76}}, "structure": {"cell": {"a": 5.492, "b": 12.97, "c": 3.11}, "sites": [["Na", "2a", 0, 0, 0], ["Na", "4g", 0.1961, 0.1946, 0], ["Zn", "4g", 0.1222, 0.4091, 0], ["O", "4g", 0.2224, 0.5587, 0], ["O", "4g", 0.2565, 0.8364, 0]], "relaxed_in": "r²SCAN", "starting_structure": "a calculated one from the Alexandria database"}, "ground_state": {"method": "r²SCAN", "program": "our DFT code", "energy_above_hull_meV_per_atom": 62, "magnetic_order": "ferromagnetic", "kind_of_order_is_decided_in_this_method": false}, "notes_on_the_results": {"notes": ["Within 1.5 eV of the Fermi level the density of states, per eV and atom and averaged over about 0.1 eV, is highest (1.32) at −0.50 eV. It stays above half of that from −1.23 to −0.12 eV. Within 1.5 eV of the Fermi level it is lowest (0.000) at the upper end of that range.", "The remaining notes are on the crystal's structure and ground state.", "The magnetic order is undecided, since the lowest states are too close to rank with confidence. DFT often gives a metal weak moments that the real one lacks, so this one's may not be real.", "The crystal's carriers and moments are those of holes in its anions' p bands. A functional without exact exchange spreads such holes too far, and so can a hybrid on the same symmetric structure. A real crystal would probably trap them, on single anions or in bonds between two, and not be a magnetic metal."]}, "run_times": {"this_property": ["Our DFT code, r²SCAN single point with density of states, 2 runs (18 atoms, 1,260-point k-mesh for the density of states, spin-polarised): 89 s (231 k-points) and 3.1 min (850 k-points) on 16 vCPUs (Intel Xeon)."]}}